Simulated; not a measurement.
{"molecule": "RhCp(CO)(PF3)", "what": "How carbonyl(cyclopentadienyl)(trifluorophosphine)rhodium ionises, takes up an electron and breaks into ions, in the gas", "formula": "C6H5F3OPRh", "ligands": {"Cp": "cyclopentadienyl", "CO": "carbonyl", "PF3": "trifluorophosphine"}, "about": "Each species is calculated as one molecule in vacuum, in its lowest form found. Molecules are chosen to fill series, and some have never been made.", "series": ["The ions of MCp(CO)(PF3), in the gas", "The ions of RhCp(CO)L (L neutral), in the gas", "Ions by the loss of Cp from MCp(CO)(PF3), in the gas", "Ions by the loss of Cp from RhCp(CO)L (L neutral), in the gas", "Ions by the loss of CO from MCp(CO)(PF3), in the gas", "Ions by the loss of CO from RhCp(CO)L (L neutral), in the gas", "Ions by the loss of PF3 from MCp(CO)(PF3), in the gas", "Ions by the loss of L from RhCp(CO)L (L neutral), in the gas"], "method": {"program": "PySCF 2.15.1, with density fitting. Our own code converges most of its orbitals, by direct minimisation, moves the atoms, and does some of its sums in a faster order.", "structures": "Relaxed in ωB97X-D3(BJ) and def2-TZVP (def2-SVP on C and H past 12 atoms), with core potentials beyond Kr, and with diffuse s and p functions for an anion. Differences of its forces gave the harmonic vibrations. Hirshfeld's charges and spins rest on spherical, spin-restricted Hartree–Fock atoms in their ground configurations, with fractional fillings.", "search": "A neutral's shapes, conformers and spins were searched with the learned potential OrbMol-v2, and then with DFT. Each ion was relaxed in its likely spins, first in def2-SVP, from the neutral's structure, from forms that the potential proposed and, with up to 8 atoms, from stretched and bent ones. It's the lowest form that any start reached, even if its bonds changed. Other isomers weren't searched for, and may lie lower.", "energies": "Differences of single points on those structures, with all electrons and scalar relativity (X2C), in x2c-TZVPPall with diffuse s, p and d functions (on H, x2c-TZVPall with a diffuse s). Each electronic state is the lowest found in ωB97X-D3(BJ), and the other methods start from it. Open shells are unrestricted, and so is a singlet where that was found to lower it. The main method is ωB97M-V, whose VV10 term is added after convergence, and B2GP-PLYP is a double hybrid. Each species has the spin that is lowest in ωB97M-V, unless all three other functionals put another lower. PBE0, and r²SCAN more so, tend to spread a hole or an extra electron too widely, which makes such ions too stable. An anion counts only if it holds its electron, in ωB97M-V and at its own structure, since the energy of one that doesn't depends on the basis.", "shared_terms": "Every method's value includes the same spin–orbit shift, from two-component X2C with Boettger's screening, in a split-valence basis, with 30% exact and 70% non-collinear Slater exchange, whose spin part is scaled where a transition metal's spin would otherwise change. In tests that scaling itself lowered a state by up to 0.14 eV (2% of an ionisation energy), and which states had it isn't recorded. The shift can also miss much of a degenerate level's lowering, which matters most in small radicals of heavy metals. Adiabatic values and thresholds are for 0 K, with the same unscaled zero-point energies. Vertical ones have none. An affinity is positive where the anion lies below the neutral.", "neutrals_whose_search_was_refined_in_PBE0-D3(BJ)_in_dft": ["RhCp(CO)(PF3)", "Cp", "RhCp(PF3)", "CO", "RhCp(CO)", "PF3"]}, "checks_against_measurements": ["On 24 measured vertical ionisation energies of transition metals' compounds (d⁰ and d¹⁰ halides and oxides, metallocenes and two carbonyls), ωB97M-V is off by a mean of 0.22 eV (2.3%), which passes the limit of 5% that was set beforehand, as do its trends. It had no case like this one, so this counts as unchecked.", "On 23 measured adiabatic ionisation energies of transition metals' compounds (small oxides, carbonyls, Cp compounds and three monofluorides), ωB97M-V is off by a mean of 0.22 eV (2.9%), which passes the limit of 5% that was set beforehand, as do its trends. It had no case like this one, so this counts as unchecked.", "On 36 measured adiabatic electron affinities of transition metals' compounds (mostly oxides and carbonyls, with only two halides), ωB97M-V is off by a mean of 0.20 eV (9.8%), which passes the limit of 12% that was set beforehand, as do its trends. It had no case like this one, so this counts as unchecked.", "On 14 measured vertical detachment energies (two thirds of them of metal halides' closed-shell anions), ωB97M-V is off by a mean of 0.13 eV (2.7%), but that is too few to judge. It gave no value for 1 more. Its mean signed error is -2.0%, and its largest is 0.22 eV. Its differences between related molecules are 17% off, and 5 of the 5 that are clearly not zero have the right sign. The other methods' mean errors are PBE0-D3(BJ) 11.1% on 14, r²SCAN-D4 15.0% on 14, B2GP-PLYP-D3(BJ) 5.4% on 14, CCSD(T) 1.2% on 14.", "On 16 measured thresholds of dissociative ionisation (of halomethanes, three hydrides and three carbonyls), ωB97M-V is off by a mean of 0.25 eV (2.1%), which passes the limit of 3% that was set beforehand, as do its trends. It had no case like this one, so this counts as unchecked.", "Vertical affinities and the other thresholds have no check of their own."], "check_of_the_search": "120 of these molecules, of up to 25 atoms, were drawn at random and calculated again from other starts, with twice the search. Of 63 main-group ones, 59 kept their ionisation energies and adiabatic affinity within 0.05 eV (about 0.5% of an ionisation energy), and in 1 a value changed by over 0.2 eV or only one search found the ion. Of 57 with a transition metal, 54 kept their ionisation energies and adiabatic affinity within 0.05 eV (about 0.5% of an ionisation energy), and in none a value changed by over 0.2 eV or only one search found the ion.", "check_in_a_second_code": "Psi4 1.11 repeated ωB97M-V's single points for 56 small molecules drawn at random, from its own first guess and with no search for the electronic state. Of 99 adiabatic ionisation energies and affinities, 88 agree within 0.02 eV (about 0.2% of an ionisation energy, or 1% of an affinity), and 9 differ by over 0.1 eV. In 8 of those Psi4's total energies are the higher, as they would be if it stopped in a higher state. The median difference is 0.3 meV. ", "doubts": ["Some of these results are doubtful; see the notes after them."], "ionisation": {"vertical_ionisation_energy": {"eV": {"ωB97M-V": 7.78, "PBE0-D3(BJ)": 7.72, "r²SCAN-D4": 7.68, "B2GP-PLYP-D3(BJ)": 7.82}, "agreement": "They agree on its sign, and span 0.14 eV (2% of ωB97M-V's).", "of_which_eV": {"spin–orbit": 0.0}}, "adiabatic_ionisation_energy": {"eV": {"ωB97M-V": 7.34, "PBE0-D3(BJ)": 7.35, "r²SCAN-D4": 7.39, "B2GP-PLYP-D3(BJ)": 7.56}, "agreement": "They agree on its sign, and span 0.22 eV (3% of ωB97M-V's).", "of_which_eV": {"zero-point": 0.01, "spin–orbit": -0.01}}, "the_ion's_relaxation_from_the_neutral's_structure_in_ωB97M-V_eV": -0.45, "the_orbital_that_is_emptied_in_ωB97M-V": {"percent_on": {"C 2p": 56, "Rh 4d": 28, "P 3p": 5, "O 2p": 5}, "rms_radius_Å": 2.1, "without_that_electron_it_is_a": "doublet"}}, "attachment": {"adiabatic_electron_affinity": {"eV": {"ωB97M-V": 0.71, "PBE0-D3(BJ)": 0.76, "r²SCAN-D4": 0.92, "B2GP-PLYP-D3(BJ)": 0.77}, "agreement": "They agree on its sign, and span 0.21 eV (30% of ωB97M-V's).", "of_which_eV": {"zero-point": 0.13, "spin–orbit": 0.0}}, "anion's_vertical_detachment_energy": {"eV": {"ωB97M-V": 1.6, "PBE0-D3(BJ)": 1.62, "r²SCAN-D4": 1.63, "B2GP-PLYP-D3(BJ)": 1.65}, "agreement": "They agree on its sign, and span 0.05 eV (3% of ωB97M-V's).", "of_which_eV": {"spin–orbit": 0.0}}, "the_extra_electron's_orbital_in_the_relaxed_anion_in_ωB97M-V": {"percent_on": {"Rh 4d": 36, "C 2p": 33, "P 3s": 9, "C 2s": 6, "O 2p": 4, "beyond the free atoms' filled and partly filled shells": 6}, "rms_radius_Å": 2.2, "without_that_electron_it_is_a": "singlet"}, "notes": ["At the neutral's structure, RhCp(CO)(PF3)⁻ isn't bound in these calculations, so no vertical affinity is given.", "With its dipole of 2.7 D in ωB97M-V, the neutral may hold an electron very weakly at its own structure, farther out than these bases reach."]}, "breaking": {"a_threshold_is": "The least energy that an electron has to bring, for two parts at rest in their lowest forms. An ion can appear later than that, since no barrier or rate of breaking is calculated, and attachment happens only at the molecule's resonances, which aren't calculated either. A negative threshold means that the step gives out energy. To break a bond into neutrals or an ion pair, an electron usually has to excite the molecule first, which can take several eV more than the energy given. Only the breaks that are listed were calculated, and another, such as one within a ligand or the loss of H2 or HX, may need less.", "breaks": [{"parts": [{"species": "Rh(CO)(PF3)", "name": "carbonyl(trifluorophosphine)rhodium", "spins": {"Rh(CO)(PF3)": "doublet", "Rh(CO)(PF3)⁺": "singlet", "Rh(CO)(PF3)⁻": "singlet"}, "in_ωB97M-V_eV": {"adiabatic ionisation energy": 7.56, "adiabatic electron affinity": 2.11}}, {"species": "Cp", "name": "cyclopentadienyl radical", "spins": {"Cp": "doublet", "Cp⁺": "triplet", "Cp⁻": "singlet"}, "in_ωB97M-V_eV": {"adiabatic ionisation energy": 8.32, "adiabatic electron affinity": 1.78}}], "thresholds": [{"bond dissociation energy at 0 K": "RhCp(CO)(PF3) → Rh(CO)(PF3) + Cp", "eV": {"ωB97M-V": 3.78, "PBE0-D3(BJ)": 3.74, "r²SCAN-D4": 3.77, "B2GP-PLYP-D3(BJ)": 4.18}, "agreement": "They agree on its sign, and span 0.44 eV (12% of ωB97M-V's).", "of_which_eV": {"zero-point": -0.22, "spin–orbit": 0.0}}, {"dissociative ionisation": "e⁻ + RhCp(CO)(PF3) → Rh(CO)(PF3)⁺ + Cp + 2 e⁻", "eV": {"ωB97M-V": 11.35, "PBE0-D3(BJ)": 11.39, "r²SCAN-D4": 11.46, "B2GP-PLYP-D3(BJ)": 11.9}, "agreement": "They agree on its sign, and span 0.55 eV (5% of ωB97M-V's).", "of_which_eV": {"zero-point": -0.17, "spin–orbit": 0.0}, "dissociation_energy_of_RhCp(CO)(PF3)⁺_into_these_in_ωB97M-V_eV": 4.0}, {"dissociative ionisation": "e⁻ + RhCp(CO)(PF3) → Rh(CO)(PF3) + Cp⁺ + 2 e⁻", "eV": {"ωB97M-V": 12.1, "PBE0-D3(BJ)": 11.99, "r²SCAN-D4": 11.97, "B2GP-PLYP-D3(BJ)": 12.36}, "agreement": "They agree on its sign, and span 0.39 eV (3% of ωB97M-V's).", "of_which_eV": {"zero-point": -0.14, "spin–orbit": 0.0}, "dissociation_energy_of_RhCp(CO)(PF3)⁺_into_these_in_ωB97M-V_eV": 4.76}, {"dissociative attachment": "e⁻ + RhCp(CO)(PF3) → Rh(CO)(PF3)⁻ + Cp", "eV": {"ωB97M-V": 1.67, "PBE0-D3(BJ)": 1.53, "r²SCAN-D4": 1.41, "B2GP-PLYP-D3(BJ)": 1.51}, "agreement": "They agree on its sign, and span 0.26 eV (16% of ωB97M-V's).", "of_which_eV": {"zero-point": -0.24, "spin–orbit": 0.0}, "dissociation_energy_of_RhCp(CO)(PF3)⁻_into_these_in_ωB97M-V_eV": 2.38}, {"dissociative attachment": "e⁻ + RhCp(CO)(PF3) → Rh(CO)(PF3) + Cp⁻", "eV": {"ωB97M-V": 2.0, "PBE0-D3(BJ)": 2.01, "r²SCAN-D4": 2.08, "B2GP-PLYP-D3(BJ)": 2.34}, "agreement": "They agree on its sign, and span 0.34 eV (17% of ωB97M-V's).", "of_which_eV": {"zero-point": -0.22, "spin–orbit": 0.0}, "dissociation_energy_of_RhCp(CO)(PF3)⁻_into_these_in_ωB97M-V_eV": 2.71}, {"ion pair": "e⁻ + RhCp(CO)(PF3) → Rh(CO)(PF3)⁺ + Cp⁻ + e⁻", "eV": {"ωB97M-V": 9.56, "PBE0-D3(BJ)": 9.66, "r²SCAN-D4": 9.77, "B2GP-PLYP-D3(BJ)": 10.07}, "agreement": "They agree on its sign, and span 0.51 eV (5% of ωB97M-V's).", "of_which_eV": {"zero-point": -0.17, "spin–orbit": 0.0}}]}, {"parts": [{"species": "RhCp(PF3)", "name": "(cyclopentadienyl)(trifluorophosphine)rhodium", "spins": {"RhCp(PF3)": "singlet", "RhCp(PF3)⁺": "doublet", "RhCp(PF3)⁻": "doublet"}, "in_ωB97M-V_eV": {"adiabatic ionisation energy": 6.79, "adiabatic electron affinity": 1.76}}, {"species": "CO", "name": "carbon monoxide", "spins": {"CO": "singlet", "CO⁺": "doublet"}, "in_ωB97M-V_eV": {"adiabatic ionisation energy": 14.21}, "notes": ["No form of CO⁻ was found that holds its electron and lies less than 1 eV above CO, in ωB97X-D3(BJ) and without zero-point energy."]}], "thresholds": [{"bond dissociation energy at 0 K": "RhCp(CO)(PF3) → RhCp(PF3) + CO", "eV": {"ωB97M-V": 2.21, "PBE0-D3(BJ)": 2.55, "r²SCAN-D4": 2.73, "B2GP-PLYP-D3(BJ)": 2.63}, "agreement": "They agree on its sign, and span 0.52 eV (24% of ωB97M-V's).", "of_which_eV": {"zero-point": -0.13, "spin–orbit": -0.01}}, {"dissociative ionisation": "e⁻ + RhCp(CO)(PF3) → RhCp(PF3)⁺ + CO + 2 e⁻", "eV": {"ωB97M-V": 9.0, "PBE0-D3(BJ)": 9.27, "r²SCAN-D4": 9.45, "B2GP-PLYP-D3(BJ)": 9.53}, "agreement": "They agree on its sign, and span 0.53 eV (6% of ωB97M-V's).", "of_which_eV": {"zero-point": -0.1, "spin–orbit": -0.01}, "dissociation_energy_of_RhCp(CO)(PF3)⁺_into_these_in_ωB97M-V_eV": 1.66}, {"dissociative ionisation": "e⁻ + RhCp(CO)(PF3) → RhCp(PF3) + CO⁺ + 2 e⁻", "eV": {"ωB97M-V": 16.43, "PBE0-D3(BJ)": 16.52, "r²SCAN-D4": 16.56, "B2GP-PLYP-D3(BJ)": 16.65}, "agreement": "They agree on its sign, and span 0.22 eV (1% of ωB97M-V's).", "of_which_eV": {"zero-point": -0.13, "spin–orbit": -0.01}, "dissociation_energy_of_RhCp(CO)(PF3)⁺_into_these_in_ωB97M-V_eV": 9.09}, {"dissociative attachment": "e⁻ + RhCp(CO)(PF3) → RhCp(PF3)⁻ + CO", "eV": {"ωB97M-V": 0.46, "PBE0-D3(BJ)": 0.78, "r²SCAN-D4": 0.86, "B2GP-PLYP-D3(BJ)": 0.81}, "agreement": "They agree on its sign, and span 0.40 eV (87% of ωB97M-V's).", "of_which_eV": {"zero-point": -0.19, "spin–orbit": -0.01}, "dissociation_energy_of_RhCp(CO)(PF3)⁻_into_these_in_ωB97M-V_eV": 1.17}, {"ion pair": "e⁻ + RhCp(CO)(PF3) → RhCp(PF3)⁻ + CO⁺ + e⁻", "eV": {"ωB97M-V": 14.67, "PBE0-D3(BJ)": 14.76, "r²SCAN-D4": 14.69, "B2GP-PLYP-D3(BJ)": 14.84}, "agreement": "They agree on its sign, and span 0.17 eV (1% of ωB97M-V's).", "of_which_eV": {"zero-point": -0.18, "spin–orbit": -0.01}}]}, {"parts": [{"species": "RhCp(CO)", "name": "carbonyl(cyclopentadienyl)rhodium", "spins": {"RhCp(CO)": "singlet", "RhCp(CO)⁺": "doublet", "RhCp(CO)⁻": "doublet"}, "in_ωB97M-V_eV": {"adiabatic ionisation energy": 6.74, "adiabatic electron affinity": 1.44}}, {"species": "PF3", "name": "phosphorus trifluoride", "spins": {"PF3": "singlet", "PF3⁺": "doublet", "PF3⁻": "doublet"}, "in_ωB97M-V_eV": {"adiabatic ionisation energy": 11.4, "adiabatic electron affinity": -0.36}}], "thresholds": [{"bond dissociation energy at 0 K": "RhCp(CO)(PF3) → RhCp(CO) + PF3", "eV": {"ωB97M-V": 2.27, "PBE0-D3(BJ)": 2.45, "r²SCAN-D4": 2.58, "B2GP-PLYP-D3(BJ)": 2.64}, "agreement": "They agree on its sign, and span 0.37 eV (16% of ωB97M-V's).", "of_which_eV": {"zero-point": -0.11, "spin–orbit": -0.01}}, {"dissociative ionisation": "e⁻ + RhCp(CO)(PF3) → RhCp(CO)⁺ + PF3 + 2 e⁻", "eV": {"ωB97M-V": 9.02, "PBE0-D3(BJ)": 9.21, "r²SCAN-D4": 9.38, "B2GP-PLYP-D3(BJ)": 9.53}, "agreement": "They agree on its sign, and span 0.51 eV (6% of ωB97M-V's).", "of_which_eV": {"zero-point": -0.08, "spin–orbit": -0.01}, "dissociation_energy_of_RhCp(CO)(PF3)⁺_into_these_in_ωB97M-V_eV": 1.67}, {"dissociative ionisation": "e⁻ + RhCp(CO)(PF3) → RhCp(CO) + PF3⁺ + 2 e⁻", "eV": {"ωB97M-V": 13.67, "PBE0-D3(BJ)": 13.63, "r²SCAN-D4": 13.6, "B2GP-PLYP-D3(BJ)": 13.89}, "agreement": "They agree on its sign, and span 0.29 eV (2% of ωB97M-V's).", "of_which_eV": {"zero-point": -0.08, "spin–orbit": -0.01}, "dissociation_energy_of_RhCp(CO)(PF3)⁺_into_these_in_ωB97M-V_eV": 6.33}, {"dissociative attachment": "e⁻ + RhCp(CO)(PF3) → RhCp(CO)⁻ + PF3", "eV": {"ωB97M-V": 0.83, "PBE0-D3(BJ)": 0.94, "r²SCAN-D4": 0.93, "B2GP-PLYP-D3(BJ)": 1.0}, "agreement": "They agree on its sign, and span 0.17 eV (20% of ωB97M-V's).", "of_which_eV": {"zero-point": -0.16, "spin–orbit": -0.01}, "dissociation_energy_of_RhCp(CO)(PF3)⁻_into_these_in_ωB97M-V_eV": 1.54}, {"dissociative attachment": "e⁻ + RhCp(CO)(PF3) → RhCp(CO) + PF3⁻", "eV": {"ωB97M-V": 2.64, "PBE0-D3(BJ)": 2.66, "r²SCAN-D4": 2.75, "B2GP-PLYP-D3(BJ)": 2.98}, "agreement": "They agree on its sign, and span 0.34 eV (13% of ωB97M-V's).", "of_which_eV": {"zero-point": -0.19, "spin–orbit": -0.01}, "dissociation_energy_of_RhCp(CO)(PF3)⁻_into_these_in_ωB97M-V_eV": 3.35}, {"ion pair": "e⁻ + RhCp(CO)(PF3) → RhCp(CO)⁺ + PF3⁻ + e⁻", "eV": {"ωB97M-V": 9.38, "PBE0-D3(BJ)": 9.42, "r²SCAN-D4": 9.55, "B2GP-PLYP-D3(BJ)": 9.87}, "agreement": "They agree on its sign, and span 0.49 eV (5% of ωB97M-V's).", "of_which_eV": {"zero-point": -0.16, "spin–orbit": -0.01}}]}], "notes": ["In ωB97M-V the lowest dissociative ionisation here is e⁻ + RhCp(CO)(PF3) → RhCp(PF3)⁺ + CO + 2 e⁻, at 9.00 eV. Another is lower in PBE0-D3(BJ) and r²SCAN-D4.", "In ωB97M-V the lowest dissociative attachment here is e⁻ + RhCp(CO)(PF3) → RhCp(PF3)⁻ + CO, at 0.46 eV. It's the lowest in the other methods too."]}, "structures": [{"species": "RhCp(CO)(PF3)", "spin": "singlet", "in_ωB97X-D3(BJ)": {"parts": [{"part": "Rh", "count": 1, "Hirshfeld_charge_e": 0.16}, {"part": "Cp", "count": 1, "distances_Å": {"Rh–C": [2.207, 2.265, 2.273, 2.288, 2.291]}, "Hirshfeld_charge_e": -0.06}, {"part": "CO", "count": 1, "distances_Å": {"Rh–C": 1.862}, "Hirshfeld_charge_e": -0.07}, {"part": "PF3", "count": 1, "distances_Å": {"Rh–P": 2.125}, "Hirshfeld_charge_e": -0.03}], "angles_degrees": {"C–Rh–Cp": [135], "C–Rh–P": [91], "Cp–Rh–P": [134]}, "zero_point_energy_eV": 2.848, "atoms_Å": "Rh 0.000 0.000 0.000; C 0.517 -1.217 1.767; C 1.493 -1.555 0.767; C 2.188 -0.369 0.452; C 1.712 0.688 1.327; C 0.720 0.151 2.170; H -0.174 -1.917 2.236; H 1.628 -2.531 0.304; H 2.980 -0.266 -0.288; H 2.087 1.710 1.344; H 0.169 0.680 2.946; C -0.067 1.128 -1.479; O -0.098 1.822 -2.388; F -2.344 -2.117 -0.478; P -2.016 -0.593 -0.316; F -3.089 -0.298 0.787; F -2.814 -0.059 -1.548"}}, {"species": "RhCp(CO)(PF3)⁺", "spin": "doublet", "⟨S²⟩_in_ωB97M-V": 0.75, "starts_relaxed": {"by the learned potential": 28, "by DFT": 3}, "in_ωB97X-D3(BJ)": {"parts": [{"part": "Rh", "count": 1, "Hirshfeld_charge_e": 0.32, "Hirshfeld_spin": 0.59}, {"part": "Cp", "count": 1, "distances_Å": {"Rh–C": [2.185, 2.209, 2.226, 2.238, 2.254]}, "Hirshfeld_charge_e": 0.34, "Hirshfeld_spin": 0.3}, {"part": "CO", "count": 1, "distances_Å": {"Rh–C": 1.952}, "Hirshfeld_charge_e": 0.12, "Hirshfeld_spin": 0.06}, {"part": "PF3", "count": 1, "distances_Å": {"Rh–P": 2.226}, "Hirshfeld_charge_e": 0.22, "Hirshfeld_spin": 0.05}], "angles_degrees": {"C–Rh–Cp": [130], "C–Rh–P": [96], "Cp–Rh–P": [128]}, "zero_point_energy_eV": 2.86, "atoms_Å": "Rh 0.000 0.000 0.000; C 0.282 -2.078 -0.747; C -0.218 -1.294 -1.813; C -1.508 -0.776 -1.416; C -1.828 -1.312 -0.136; C -0.693 -2.047 0.321; H 1.238 -2.604 -0.727; H 0.287 -1.098 -2.759; H -2.159 -0.153 -2.030; H -2.738 -1.117 0.434; H -0.618 -2.586 1.266; C 0.438 1.729 -0.794; O 0.701 2.699 -1.303; F 2.913 0.774 1.196; P 1.594 0.065 1.553; F 1.264 0.724 2.905; F 2.116 -1.312 2.011"}}, {"species": "RhCp(CO)(PF3)⁻", "spin": "doublet", "⟨S²⟩_in_ωB97M-V": 0.76, "starts_relaxed": {"by the learned potential": 24, "by DFT": 2}, "in_ωB97X-D3(BJ)": {"parts": [{"part": "Rh", "count": 1, "Hirshfeld_charge_e": 0.11, "Hirshfeld_spin": 0.49}, {"part": "Cp", "count": 1, "distances_Å": {"Rh–C": [2.366, 2.473, 2.478, 2.654, 2.659]}, "Hirshfeld_charge_e": -0.54, "Hirshfeld_spin": 0.23}, {"part": "CO", "count": 1, "distances_Å": {"Rh–C": 1.872}, "Hirshfeld_charge_e": -0.28, "Hirshfeld_spin": 0.17}, {"part": "PF3", "count": 1, "distances_Å": {"Rh–P": 2.095}, "Hirshfeld_charge_e": -0.29, "Hirshfeld_spin": 0.1}], "angles_degrees": {"C–Rh–Cp": [130], "C–Rh–P": [96], "Cp–Rh–P": [133]}, "zero_point_energy_eV": 2.719, "atoms_Å": "Rh 0.000 0.000 0.000; C 0.721 -1.250 1.874; C 1.657 -1.627 0.863; C 2.526 -0.522 0.644; C 2.123 0.538 1.500; C 1.004 0.097 2.258; H -0.041 -1.896 2.314; H 1.714 -2.600 0.373; H 3.326 -0.477 -0.098; H 2.561 1.537 1.532; H 0.474 0.670 3.021; C 0.038 1.157 -1.470; O -0.219 1.798 -2.405; F -2.521 -2.064 -0.370; P -2.013 -0.548 -0.187; F -3.141 -0.203 0.908; F -2.870 0.011 -1.413"}}], "notes_on_the_results": {"doubts": ["ωB97M-V lies 0.33 eV outside the other functionals' range for RhCp(CO)(PF3) → RhCp(PF3) + CO (and over 0.3 eV for 1 more threshold), so the main value is unsure. In smaller compounds of transition metals where it did so, CCSD(T) usually lay towards the others.", "The methods disagree on the spin of RhCp(PF3): the triplet is lower in PBE0-D3(BJ) and r²SCAN-D4, by up to 0.07 eV. The relaxed RhCp(PF3) is taken as the singlet in every method.", "The methods disagree on the spin of RhCp(CO): the triplet is lower in r²SCAN-D4, by up to 0.03 eV. The relaxed RhCp(CO) is taken as the singlet in every method."]}, "run_times": ["ωB97X-D3(BJ) relaxations of a neutral species, with its vibrations, and its single points in four functionals and with spin–orbit coupling, and its ions at that structure, its Hartree–Fock orbitals and its dipole in small fields, in PySCF (17 atoms): 1,987 s on 16 vCPUs (AMD EPYC).", "search over the ions' shapes, conformers and spins, with the learned potential OrbMol-v2, 6 runs (4 to 17 atoms): 19 to 77 s each on 4 vCPUs (AMD EPYC, Intel Xeon).", "ωB97X-D3(BJ) relaxations of a cation, with its vibrations, and its single points in four functionals and with spin–orbit coupling, in PySCF (17 atoms): 1,945 s on 16 vCPUs (Intel Xeon).", "ωB97X-D3(BJ) relaxations of an anion, with its vibrations, and its single points in four functionals and with spin–orbit coupling, in PySCF (17 atoms): 2,448 s on 16 vCPUs (AMD EPYC).", "search over shapes, conformers and spins, with the learned potential OrbMol-v2 (7 atoms): 18 s on 4 vCPUs (AMD EPYC).", "ωB97X-D3(BJ) relaxations of a neutral species, with its vibrations, and its single points in four functionals and with spin–orbit coupling, and its ions at that structure, its Hartree–Fock orbitals and its dipole in small fields, in PySCF, 3 runs (7 to 15 atoms): 1,160 to 3,623 s each on 8 vCPUs (AMD EPYC).", "ωB97X-D3(BJ) relaxations of a cation, with its vibrations, and its single points in four functionals and with spin–orbit coupling, in PySCF, 3 runs (7 to 15 atoms): 653 to 2,280 s each on 8 vCPUs (AMD EPYC).", "ωB97X-D3(BJ) relaxations of an anion, with its vibrations, and its single points in four functionals and with spin–orbit coupling, in PySCF, 3 runs (7 to 15 atoms): 1,248 to 3,343 s each on 8 vCPUs (AMD EPYC, Intel Xeon).", "ωB97X-D3(BJ) relaxations of a neutral species, with its vibrations, and its single points in four functionals and with spin–orbit coupling, and its ions at that structure, its Hartree–Fock orbitals and its dipole in small fields, in PySCF, 3 runs (2 to 10 atoms): 21 to 519 s each on 4 vCPUs (AMD EPYC).", "ωB97X-D3(BJ) relaxations of a cation, with its vibrations, and its single points in four functionals and with spin–orbit coupling, in PySCF, 3 runs (2 to 10 atoms): 26 to 537 s each on 4 vCPUs (AMD EPYC).", "ωB97X-D3(BJ) relaxations of an anion, with its vibrations, and its single points in four functionals and with spin–orbit coupling, in PySCF, 2 runs (4 to 10 atoms): 226 to 441 s each on 4 vCPUs (AMD EPYC).", "ωB97X-D3(BJ) relaxations of an anion, in PySCF (2 atoms): 14 s on 4 vCPUs (AMD EPYC)."]}